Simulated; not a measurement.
{"formula": "Sn2GeS4", "space_group": "P2_1/c", "property": "relaxed structure and formation energy", "method": {"name": "r²SCAN+rVV10", "program": "dft", "known_error": "On layered crystals in our tests, it missed measured formation enthalpies by 0.08 eV per atom and volumes by 1.9% on average. Its competing phases and elements may have used any of our builds. Put on one zero, their energies agreed within 0.13 meV per atom in nine of ten, but about one magnetic run in fifty ended in another state."}, "notes": ["A learned potential took the relaxation's first steps, and DFT finished it. No distortion of lower symmetry was looked for, except any that an order of spins or orbitals brings, so the crystal may be unstable against one.", "The values with spin–orbit coupling rest on a further run, with no atom moved. All the others leave it out.", "The hull is built from a list of measured and predicted phases of these elements, in the same method. Most of those were relaxed by a learned potential and then loosely by DFT, which in a few left the potential's cell as it was.", "A label such as Sn1 counts that element's sites, in the structure's order.", "The formation energy is relative to grey Sn, diamond Ge and orthorhombic S₈.", "Our list of phases has no other structure of this formula, so none was compared.", "The gap in r²SCAN+rVV10 is typically 20 to 30% too narrow, by our tests."], "structure": {"cell": {"a": 8.318, "b": 8.289, "c": 11.456, "beta": 117.79}, "sites": [["Sn", "4e", -0.0096, 0.2375, 0.1014], ["Sn", "4e", 0.4488, 0.6538, 0.6984], ["Ge", "4e", 0.2966, 0.216, 0.477], ["S", "4e", 0.0544, 0.1288, 0.9095], ["S", "4e", 0.248, 0.0331, 0.6008], ["S", "4e", 0.3046, 0.1191, 0.298], ["S", "4e", 0.4406, 0.6756, 0.3909]], "relaxed_in": "r²SCAN+rVV10", "before_relaxation": {"source": "a guess, made by putting other elements into another crystal's structure, and relaxing or resizing it with learned potentials", "space_group": "P2_1/c", "cell": {"a": 8.451, "b": 8.542, "c": 11.481, "beta": 116.94}, "sites": [["Sn", "4e", 0.0003, 0.2383, 0.1024], ["Sn", "4e", 0.457, 0.6582, 0.7065], ["Ge", "4e", 0.2956, 0.2172, 0.4745], ["S", "4e", 0.0636, 0.1267, 0.914], ["S", "4e", 0.2482, 0.0395, 0.5999], ["S", "4e", 0.3011, 0.1189, 0.2954], ["S", "4e", 0.4459, 0.6807, 0.397]]}}, "values": {"formation_energy_eV_per_atom": -0.451, "energy_above_hull_meV_per_atom": 22, "cohesive_energy_eV_per_atom": 3.78, "band_gap_eV": 1.67, "gap_is_direct": false, "least_direct_gap_eV": 1.83, "density_g_per_cm3": 4.17, "volume_Å3_per_atom": 24.96, "magnetic_order": "none", "formation_energy_with_spin_orbit_eV_per_atom": -0.444, "band_gap_with_spin_orbit_eV": 1.66, "least_direct_gap_with_spin_orbit_eV": 1.82, "dimensions_of_bonding": 2, "is_polar": false, "nearest_neighbours_Å": {"Ge–S": 2.19, "Sn–S": 2.65}, "neighbours": {"Sn1": "5 S at 2.65 to 3.32 Å [1 more S at 3.50 Å]", "Sn2": "5 S at 2.65 to 3.20 Å [2 more S at 3.49 to 3.50 Å]", "Ge": "4 S at 2.19 to 2.24 Å [GeS₄ tetrahedron, angles 102 to 117°]", "S1 and S4": "1 Ge at 2.19 to 2.20 Å and 2 Sn (1 at 2.65 and 1 at 3.05 to 3.20 Å)", "S2": "1 Ge at 2.24 Å and 3 Sn (1 at 2.69, 1 at 2.87 and 1 at 3.32 Å)", "S3": "1 Ge at 2.23 Å and 3 Sn (1 at 2.72, 1 at 2.77 and 1 at 3.02 Å)"}, "shortest_distances_of_other_pairs_Å": {"Sn–Ge": 3.35, "Sn–Sn": 3.73}, "lowest_mixture_of_other_formulas": [{"formula": "SnGeS3", "space_group": "P2_1/c", "share_of_atoms": 0.714, "formation_energy_eV_per_atom": -0.454, "structure_is_from": "the Materials Project"}, {"formula": "SnS", "space_group": "Pnma", "share_of_atoms": 0.286, "formation_energy_eV_per_atom": -0.522, "structure_is_from": "the Materials Project"}], "energy_above_that_mixture_meV_per_atom": 22}, "notes_on_the_results": {"notes": ["Through its 5 S, each Sn shares edges with 3 Sn and 1 Ge, and corners with 2 Sn (Sn–S–Sn 111 to 153°) and 3 Ge. Through its 4 S, Ge shares edges with 2 Sn, and corners with 6 Sn.", "The strongest bonds, judged by their lengths, form layers, and the shortest contact between those is Sn–S at 3.05 Å.", "The relaxed crystal is itself among the listed phases, one built by analogy with a form of Sn₂SiS₄.", "No moments survive from a start with parallel spins.", "The band gap is indirect, from a point near k = (0.43, 0, 0.15) to Γ. The least direct gap lies at Γ. Here k is in the reciprocal axes of the conventional cell."]}, "run_times": {"relaxation_and_ground_state": ["The learned potential PET-MAD, first guess at the structure, which DFT may not use (28 atoms): 17 s on 4 vCPUs (AMD EPYC).", "r²SCAN+rVV10 single point (28 atoms, 18 k-points, spin-polarised): 15 s on 16 vCPUs (AMD EPYC).", "r²SCAN+rVV10 single point (28 atoms, 12 k-points): 11 s on 4 vCPUs (AMD EPYC).", "r²SCAN+rVV10 relaxation, 2 runs (28 atoms): 15 s (60 k-points, 2 steps) and 27 s (18 k-points, 10 steps) on 16 vCPUs (AMD EPYC).", "r²SCAN+rVV10 single point with band energies, 3 runs (28 atoms, 18 k-points): from 10 s (bands at 10 k-points) to 21 s (bands at 51 k-points) on 16 vCPUs (AMD EPYC), summing to 44 s.", "r²SCAN+rVV10+SOC single point with band energies (28 atoms, 12 k-points, bands at 14 k-points): 26 s on 16 vCPUs (AMD EPYC).", "Together these used 36 vCPU-minutes."]}}